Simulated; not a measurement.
{"formula": "Ba2PdAu3", "space_group": "Pmm2", "property": "plasma frequency and Fermi velocity", "method": {"name": "r²SCAN", "program": "The DFT code and BoltzTraP2 26.3.1", "known_error": "In our tests on 28 metals, its plasma frequencies missed the measured ones by 13% in the median and were mostly too high, most of all in the magnets Fe and FeSn, at 1.7 and 2.6 times the measured."}, "notes": ["BoltzTraP2 interpolated the bands from 1440 irreducible k-points. The sums over the Fermi surface are at 300 K, without spin–orbit coupling. The plasma frequency is Drude's, unscreened. All electrons are taken to have one mean free path λ, which isn't calculated. Correlations that make electrons heavier are left out."], "values": {"plasma_frequency_eV": 3.47, "rms_fermi_velocity_1e5_m_per_s": 6.29, "resistivity_times_mean_free_path_1e-16_ohm_m2": 27.1, "lowest_plasma_frequency_eV": 2.88, "highest_plasma_frequency_eV": 4.1, "resistivity_times_mean_free_path_along_best_axis_1e-16_ohm_m2": 18.9, "resistivity_times_mean_free_path_along_worst_axis_1e-16_ohm_m2": 45.5}, "structure": {"cell": {"a": 4.277, "b": 4.748, "c": 8.238}, "sites": [["Ba", "1a", 0, 0, 0], ["Ba", "1b", 0, 0.5, 0.4864], ["Pd", "1c", 0.5, 0, 0.3224], ["Au", "1c", 0.5, 0, 0.6503], ["Au", "1d", 0.5, 0.5, 0.1657], ["Au", "1d", 0.5, 0.5, 0.8271]], "relaxed_in": "r²SCAN", "starting_structure": "a calculated one from the Alexandria database"}, "ground_state": {"method": "r²SCAN", "program": "dft", "energy_above_hull_meV_per_atom": 18, "magnetic_order": "none"}, "notes_on_the_results": {"notes": ["The plasma frequency is 4.10 eV along b, 3.31 along c and 2.88 along a, with a root mean square of 3.47. On their own k-mesh, these sums have 0.32 states per eV and atom at the Fermi level.", "The resistivity times λ is 18.9 × 10⁻¹⁶ Ω m² along b, 28.1 along c and 45.5 along a, with a harmonic mean of 27.1."]}, "run_times": {"this_property": ["r²SCAN single point with band energies (6 atoms, 280 k-points, bands at 90 k-points): 23 s on 4 vCPUs (AMD EPYC).", "r²SCAN single point with band energies, 6 runs (6 atoms, 280 k-points): from 13 s (bands at 224 k-points) to 37 s (bands at 1,440 k-points) on 16 vCPUs (AMD EPYC), summing to 1.9 min.", "BoltzTraP2, band interpolation and Boltzmann transport, 4 runs (6 atoms, 4 bands): from 6 s (90 irreducible k-points) to 12 s (1,440 irreducible k-points) on 4 vCPUs (AMD EPYC), summing to 30 s.", "Together these used 34 vCPU-minutes."]}}